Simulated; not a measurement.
{"series": "Ions by the loss of Br from MBr2(CO)4, in the gas", "what_changes": "the central atom, M", "about": "These values are gathered from the members' own records, and the series may have further members that aren't given here. A pair of members is compared in the methods that have both. The methods disagree on it if two put it in opposite orders, each by more than any stated margin, and it's otherwise too close to tell if one is within that margin. Signs are counted likewise. A percentage is null where the mean size is within the margin. Agreement between methods doesn't show that they're right.", "quantities": [{"quantity": "the threshold at 0 K of dissociative attachment, with the electron on what is lost, in eV", "methods_and_checks": ["A threshold is the least energy that an electron has to bring for the parts at rest, with no barrier or resonance calculated, and a negative one means that the step gives out energy. Single points in PySCF, in a triple-zeta basis with diffuse functions (quadruple zeta for CCSD(T)), on ωB97X-D3(BJ) structures, with a shared spin–orbit shift and, unless the value is vertical, zero-point energy. A member may never have been made. Each ion has the lowest form that any start reached. Other isomers weren't searched for, and may lie lower. Thresholds of attachment aren't checked against measurements."], "members": [{"member": "e⁻ + MoBr2(CO)4 → MoBr(CO)4 + Br⁻", "ωB97M-V": -0.58, "PBE0-D3(BJ)": -0.72, "r²SCAN-D4": -0.83, "B2GP-PLYP-D3(BJ)": -0.76}, {"member": "e⁻ + FeBr2(CO)4 → FeBr(CO)4 + Br⁻", "ωB97M-V": -1.02, "PBE0-D3(BJ)": -1.27, "r²SCAN-D4": -1.39, "B2GP-PLYP-D3(BJ)": -1.91}, {"member": "e⁻ + RuBr2(CO)4 → RuBr(CO)4 + Br⁻", "ωB97M-V": -0.57, "PBE0-D3(BJ)": -0.65, "r²SCAN-D4": -0.7, "B2GP-PLYP-D3(BJ)": -0.57}], "agreement": {"margin": 0.05, "all methods": {"on_each_member's_sign": {"agree": 3, "disagree": 0}, "on_each_pair's_order": {"agree": 2, "disagree": 0, "too_close_to_tell": 1}}, "PBE0-D3(BJ) against ωB97M-V": {"on_each_member's_sign": {"agree": 3, "disagree": 0}, "on_each_pair's_order": {"agree": 2, "disagree": 0, "too_close_to_tell": 1}, "mean_difference": -0.157, "mean_absolute_difference_as_percent_of_the_mean_size": 21.7, "mean_absolute_difference_in_changes_between_members_as_percent_of_their_mean_size": 37.8}, "r²SCAN-D4 against ωB97M-V": {"on_each_member's_sign": {"agree": 3, "disagree": 0}, "on_each_pair's_order": {"agree": 2, "disagree": 0, "too_close_to_tell": 1}, "mean_difference": -0.25, "mean_absolute_difference_as_percent_of_the_mean_size": 34.6, "mean_absolute_difference_in_changes_between_members_as_percent_of_their_mean_size": 53.3}, "B2GP-PLYP-D3(BJ) against ωB97M-V": {"on_each_member's_sign": {"agree": 3, "disagree": 0}, "on_each_pair's_order": {"agree": 2, "disagree": 0, "too_close_to_tell": 1}, "mean_difference": -0.357, "mean_absolute_difference_as_percent_of_the_mean_size": 49.3, "mean_absolute_difference_in_changes_between_members_as_percent_of_their_mean_size": 197.8}}}, {"quantity": "the threshold at 0 K of dissociative ionisation, in eV", "methods_and_checks": ["A threshold is the least energy that an electron has to bring for the parts at rest, with no barrier or resonance calculated, and a negative one means that the step gives out energy. Single points in PySCF, in a triple-zeta basis with diffuse functions (quadruple zeta for CCSD(T)), on ωB97X-D3(BJ) structures, with a shared spin–orbit shift and, unless the value is vertical, zero-point energy. A member may never have been made. Each ion has the lowest form that any start reached. Other isomers weren't searched for, and may lie lower. The check that follows covers only the members that are marked as within it. On 16 measured thresholds of dissociative ionisation (of halomethanes, three hydrides and three carbonyls), ωB97M-V is off by a mean of 0.25 eV (2.1%), which passes the limit of 3% that was set beforehand, as do its trends."], "members": [{"member": "e⁻ + MoBr2(CO)4 → MoBr(CO)4⁺ + Br + 2 e⁻", "note": "The triplet of MoBr(CO)4⁺ lies too close to its singlet to be sure of its spin.", "ωB97M-V": 10.56, "PBE0-D3(BJ)": 10.51, "r²SCAN-D4": 10.52, "B2GP-PLYP-D3(BJ)": 10.41}, {"member": "e⁻ + FeBr2(CO)4 → FeBr(CO)4⁺ + Br + 2 e⁻", "note": "The quintet of FeBr(CO)4⁺ lies too close to its singlet to be sure of its spin.", "ωB97M-V": 10.13, "PBE0-D3(BJ)": 10.19, "r²SCAN-D4": 10.27, "B2GP-PLYP-D3(BJ)": 10.21}, {"member": "e⁻ + RuBr2(CO)4 → RuBr(CO)4⁺ + Br + 2 e⁻", "ωB97M-V": 10.16, "PBE0-D3(BJ)": 10.22, "r²SCAN-D4": 10.32, "B2GP-PLYP-D3(BJ)": 10.28}], "agreement": {"margin": 0.05, "all methods": {"on_each_member's_sign": {"agree": 3, "disagree": 0}, "on_each_pair's_order": {"agree": 2, "disagree": 0, "too_close_to_tell": 1}}, "PBE0-D3(BJ) against ωB97M-V": {"on_each_member's_sign": {"agree": 3, "disagree": 0}, "on_each_pair's_order": {"agree": 2, "disagree": 0, "too_close_to_tell": 1}, "mean_difference": 0.0233, "mean_absolute_difference_as_percent_of_the_mean_size": 0.6, "mean_absolute_difference_in_changes_between_members_as_percent_of_their_mean_size": 25.6}, "r²SCAN-D4 against ωB97M-V": {"on_each_member's_sign": {"agree": 3, "disagree": 0}, "on_each_pair's_order": {"agree": 2, "disagree": 0, "too_close_to_tell": 1}, "mean_difference": 0.0867, "mean_absolute_difference_as_percent_of_the_mean_size": 1.1, "mean_absolute_difference_in_changes_between_members_as_percent_of_their_mean_size": 46.5}, "B2GP-PLYP-D3(BJ) against ωB97M-V": {"on_each_member's_sign": {"agree": 3, "disagree": 0}, "on_each_pair's_order": {"agree": 2, "disagree": 0, "too_close_to_tell": 1}, "mean_difference": 0.0167, "mean_absolute_difference_as_percent_of_the_mean_size": 1.1, "mean_absolute_difference_in_changes_between_members_as_percent_of_their_mean_size": 62.8}}}, {"quantity": "the threshold at 0 K of dissociative attachment, with the electron on what remains, in eV", "methods_and_checks": ["A threshold is the least energy that an electron has to bring for the parts at rest, with no barrier or resonance calculated, and a negative one means that the step gives out energy. Single points in PySCF, in a triple-zeta basis with diffuse functions (quadruple zeta for CCSD(T)), on ωB97X-D3(BJ) structures, with a shared spin–orbit shift and, unless the value is vertical, zero-point energy. A member may never have been made. Each ion has the lowest form that any start reached. Other isomers weren't searched for, and may lie lower. Thresholds of attachment aren't checked against measurements."], "members": [{"member": "e⁻ + MoBr2(CO)4 → MoBr(CO)4⁻ + Br", "note": "ωB97M-V lies 0.36 eV outside the other functionals' range for this value, so the main value is unsure. In smaller compounds of transition metals where it did so, CCSD(T) usually lay towards the others.", "ωB97M-V": -0.65, "PBE0-D3(BJ)": -1.0, "r²SCAN-D4": -1.12, "B2GP-PLYP-D3(BJ)": -1.28}, {"member": "e⁻ + FeBr2(CO)4 → FeBr(CO)4⁻ + Br", "note": "ωB97M-V lies 0.42 eV outside the other functionals' range for this value, so the main value is unsure. In smaller compounds of transition metals where it did so, CCSD(T) usually lay towards the others. The double hybrid lies 1.65 eV outside the other functionals' range for this value. Either side may be wrong, as where one determinant describes a species badly.", "ωB97M-V": -0.11, "PBE0-D3(BJ)": -0.53, "r²SCAN-D4": -0.94, "B2GP-PLYP-D3(BJ)": -2.59}, {"member": "e⁻ + RuBr2(CO)4 → RuBr(CO)4⁻ + Br", "ωB97M-V": -0.01, "PBE0-D3(BJ)": -0.18, "r²SCAN-D4": -0.29, "B2GP-PLYP-D3(BJ)": -0.41}], "agreement": {"margin": 0.05, "all methods": {"on_each_member's_sign": {"agree": 2, "disagree": 0, "too_close_to_tell": 1}, "on_each_pair's_order": {"agree": 2, "disagree": 1}}, "PBE0-D3(BJ) against ωB97M-V": {"on_each_member's_sign": {"agree": 2, "disagree": 0, "too_close_to_tell": 1}, "on_each_pair's_order": {"agree": 3, "disagree": 0}, "mean_difference": -0.313, "mean_absolute_difference_as_percent_of_the_mean_size": 122.1, "mean_absolute_difference_in_changes_between_members_as_percent_of_their_mean_size": 39.1}, "r²SCAN-D4 against ωB97M-V": {"on_each_member's_sign": {"agree": 2, "disagree": 0, "too_close_to_tell": 1}, "on_each_pair's_order": {"agree": 3, "disagree": 0}, "mean_difference": -0.527, "mean_absolute_difference_as_percent_of_the_mean_size": 205.2, "mean_absolute_difference_in_changes_between_members_as_percent_of_their_mean_size": 85.9}, "B2GP-PLYP-D3(BJ) against ωB97M-V": {"on_each_member's_sign": {"agree": 2, "disagree": 0, "too_close_to_tell": 1}, "on_each_pair's_order": {"agree": 2, "disagree": 1}, "mean_difference": -1.17, "mean_absolute_difference_as_percent_of_the_mean_size": 455.8, "mean_absolute_difference_in_changes_between_members_as_percent_of_their_mean_size": 325.0}}}]}